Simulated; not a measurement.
{"formula": "FeCo5", "space_group": "C2/m", "property": "Bader charges", "method": {"name": "r²SCAN, with Bader's analysis of the density", "program": "our DFT code", "known_error": "In our tests on over 100 crystals, our DFT code's and VASP's mean charges of an element differed by 0.01 e in the median, and by about 0.3 e at most, in perchlorates, where our DFT code's match a calculation with all the electrons."}, "notes": ["Sites are numbered by element in the order of the structure's list, and are given only where an element's atoms differ by 0.05 e or more.", "A Bader charge is not an oxidation state: in a salt it's usually smaller, and in an alloy it also counts how the atoms share the space.", "Our own script averages the atoms' charges, and gives any maximum of the density on a bond between two like atoms of a non-metal or metalloid to those atoms.", "Electrons between the atoms, as in an electride, count as an atom's unless the density has a maximum there.", "The remaining notes are on the crystal's structure and ground state.", "r²SCAN puts the magnetic metals Cr, Fe and Co too low in energy beside many of their compounds, so one that has been made can seem unstable, most of all where that element is among its competing phases.", "r²SCAN can give a metal moments that are too large, or that the real one lacks, and can choose the wrong order."], "structure": {"cell": {"a": 8.895, "b": 2.808, "c": 5.632, "beta": 108.44}, "sites": [["Fe", "2a", 0, 0, 0], ["Co", "2c", 0, 0, 0.5], ["Co", "4i", 0.3355, 0, 0.6673], ["Co", "4i", 0.3335, 0, 0.1675]], "relaxed_in": "r²SCAN", "starting_structure": "a calculated one from the Alexandria database"}, "values": {"mean_charges_e": {"Fe": 0.27, "Co": -0.05}, "charges_of_unlike_sites_e": {"Co1": -0.01, "Co2": -0.06, "Co3": -0.06}, "mean_basin_volumes_Å3": {"Fe": 10.6, "Co": 11.2}}, "ground_state": {"method": "r²SCAN", "program": "our DFT code", "energy_above_hull_meV_per_atom": 3, "magnetic_order": "ferromagnetic"}, "run_times": {"this_property": ["Our DFT code, r²SCAN single point with Bader charges (6 atoms, 1,620 k-points, spin-polarised): 49 s on 16 vCPUs (Intel Xeon)."]}}